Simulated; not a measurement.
{"formula": "Ni3Pt4Ga2", "space_group": "C2/m", "property": "plasma frequency and Fermi velocity", "method": {"name": "r²SCAN", "program": "The DFT code and BoltzTraP2 26.3.1", "known_error": "In our tests on 28 metals, its plasma frequencies missed the measured ones by 13% in the median and were mostly too high, most of all in the magnets Fe and FeSn, at 1.7 and 2.6 times the measured."}, "notes": ["BoltzTraP2 interpolated the bands from 3682 irreducible k-points. The sums over the Fermi surface are at 300 K, without spin–orbit coupling. The plasma frequency is Drude's, unscreened. All electrons are taken to have one mean free path λ, which isn't calculated. Correlations that make electrons heavier are left out.", "These are the figures of the magnetic order that is given, and can change much with that order.", "The remaining notes are on the crystal's structure and ground state.", "r²SCAN can give a metal moments that are too large, or that the real one lacks, and can choose the wrong order."], "caution": "The crystal's structure or ground state is in some doubt; see the notes after the results.", "values": {"plasma_frequency_eV": 4.39, "rms_fermi_velocity_1e5_m_per_s": 3.73, "resistivity_times_mean_free_path_1e-16_ohm_m2": 12.9, "lowest_plasma_frequency_eV": 4.04, "highest_plasma_frequency_eV": 4.89, "resistivity_times_mean_free_path_along_best_axis_1e-16_ohm_m2": 12.1, "resistivity_times_mean_free_path_along_worst_axis_1e-16_ohm_m2": 14.7, "spin_polarisation_of_current_percent": 58}, "structure": {"cell": {"a": 8.116, "b": 3.872, "c": 7.933, "beta": 103.79}, "sites": [["Ni", "2a", 0, 0, 0], ["Ni", "4i", 0.339, 0, 0.4579], ["Pt", "4i", 0.0091, 0, 0.3323], ["Pt", "4i", 0.3367, 0, 0.11], ["Ga", "4i", 0.3248, 0, 0.7693]], "relaxed_in": "r²SCAN", "starting_structure": "a calculated one from the Alexandria database"}, "ground_state": {"method": "r²SCAN", "program": "dft", "energy_above_hull_meV_per_atom": 52, "magnetic_order": "ferromagnetic", "kind_of_order_is_decided_in_this_method": false}, "notes_on_the_results": {"notes": ["The plasma frequency is 4.89 eV at 19° from a, 4.19 along b and 4.04 at 19° from the normal to the ab plane, with a root mean square of 4.39.", "The resistivity times λ is 14.7 × 10⁻¹⁶ Ω m² at 8° from [101] and 12.1 across that direction, with a harmonic mean of 12.9.", "The mean plasma frequency is 3.90 eV for the majority spin and 2.00 eV for the minority spin, which add in squares. In these sums the two spins have 0.26 and 0.46 states per eV and atom, with root-mean-square velocities of 5.54 and 2.13 × 10⁵ m/s. With one relaxation time, the current's spin polarisation is 58%, in favour of the majority spin.", "The remaining notes are on the crystal's structure and ground state.", "The magnetic order is undecided, since the lowest states are too close to rank with confidence."]}, "run_times": {"this_property": ["r²SCAN single point with band energies, 15 runs (9 atoms, 768 k-points, spin-polarised): from 31 s (bands at 164 k-points) to 65 s (bands at 526 k-points) on 16 vCPUs (AMD EPYC), summing to 12 min.", "BoltzTraP2, band interpolation and Boltzmann transport, 3 runs (9 atoms, 15 bands): from 16 s (164 irreducible k-points) to 22 s (1,214 irreducible k-points) on 4 vCPUs (Intel Xeon), summing to 56 s.", "BoltzTraP2, band interpolation and Boltzmann transport (9 atoms, 15 bands, 3,682 irreducible k-points): 86 s on 32 vCPUs (AMD EPYC).", "Together these used 4.0 vCPU-hours."]}}